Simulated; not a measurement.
{"formula": "Gd4N2SeS2", "space_group": "C2/m", "property": "orbital make-up of the electronic states", "method": {"name": "r²SCAN, with Löwdin's projections of the states", "program": "our DFT code", "known_error": "In our tests on 61 crystals, our DFT code and VASP agreed within 0.05 eV on a centre and 1 point on a share nine times in ten, but another choice of orbitals often changes a share by 10 to 60% of itself, and typically moves a centre by 0.1 eV, or by 0.3 for an early metal's d and 0.7 for a metal's p."}, "notes": ["Our DFT code projects the states on free atoms' orbitals, made orthogonal by Löwdin's method, and our own script averages over energy, so counts and shares are approximate.", "A shell's centre is the mean energy of the middle 80% of its filled states, over all its element's atoms, and its marks are the means around their 10% and 90% points. Its count includes its share of the bonds, so a formally empty shell has one too.", "What a shell has below the lowest energy that is counted, as in the 2s bands of N, O and F, is left out, so its count can be short.", "r²SCAN puts Gd's filled 4f states about 3 eV too high, and its empty ones too low.", "Energies are from the valence-band top, and states are counted down to −12 eV. A shell may have gaps between its marks, so its centre is a mean and needn't be a level. Weight in a distant band can pull a mark far out, and the centre too.", "The shares of the highest filled and the lowest empty state are means over any states that are degenerate with them. Those within 0.3 eV can differ, since a flatter band nearby can outweigh that state.", "The rest of the states lies in shells that aren't named, such as most elements' outer s, or in no orbital, as between the atoms. Most metals' empty p shells aren't projected on, so their neighbours' counts and shares take in part of that weight.", "The d shell of Gd is wide enough to take in part of the neighbours' states, so its weight in the filled states can be too high.", "These states are calculated without spin–orbit coupling, which would split Gd 4f and Se 4p.", "The remaining notes are on the crystal's structure and ground state.", "The gap in r²SCAN is typically 20 to 30% too narrow, by our tests.", "r²SCAN can choose the wrong magnetic order, or give one to a crystal that really has none."], "caution": "The crystal's structure or ground state is in some doubt; see the notes after the results.", "values": {"filled_shells": {"Gd 5d": {"electrons_per_atom": 1.6, "centre_eV": -2.26, "lower_mark_eV": -7.2, "upper_mark_eV": -1.0}, "Gd 4f": {"electrons_per_atom": 7.1, "centre_eV": -3.78, "lower_mark_eV": -4.1, "upper_mark_eV": -3.4}, "N 2p": {"electrons_per_atom": 4.0, "centre_eV": -1.33, "lower_mark_eV": -2.7, "upper_mark_eV": -0.6}, "Se 4p": {"electrons_per_atom": 4.6, "centre_eV": -2.62, "lower_mark_eV": -3.8, "upper_mark_eV": -1.0}, "S 3p": {"electrons_per_atom": 4.8, "centre_eV": -2.31, "lower_mark_eV": -3.5, "upper_mark_eV": -1.1}}, "shares_within_0.3_eV_of_the_valence_band_top_percent": {"N 2p": 52, "Se 4p": 22, "Gd 5d": 8, "Gd 4f": 8, "S 3p": 6, "the rest": 4}, "shares_within_0.3_eV_of_the_conduction_band_bottom_percent": {"Gd 5d": 74, "Gd 4f": 8, "S 3p": 8, "N 2p": 3, "Se 4p": 1, "the rest": 6}, "shares_of_the_highest_filled_state_percent": {"N 2p": 53, "Se 4p": 23, "Gd 4f": 8, "S 3p": 6, "Gd 5d": 6, "the rest": 3}, "shares_of_the_lowest_empty_state_percent": {"Gd 5d": 73, "S 3p": 10, "Gd 4f": 7, "N 2p": 5, "the rest": 5}}, "structure": {"cell": {"a": 13.138, "b": 3.902, "c": 10.177, "beta": 128.86}, "sites": [["Gd", "4i", 0.2448, 0, 0.3564], ["Gd", "4i", 0.4375, 0, 0.1527], ["N", "4i", 0.3546, 0, 0.6372], ["Se", "2a", 0, 0, 0], ["S", "4i", 0.171, 0, 0.7791]], "relaxed_in": "r²SCAN", "starting_structure": "a calculated one, made by putting other elements into a structure from the Materials Project or the Crystallography Open Database and relaxing it with the learned potential PET-OMat"}, "ground_state": {"method": "r²SCAN", "program": "our DFT code", "energy_above_hull_meV_per_atom": 25, "magnetic_order": "antiferromagnetic"}, "notes_on_the_results": {"notes": ["The remaining notes are on the crystal's structure and ground state.", "In rougher runs, whose k-points may differ, another magnetic order lies only 2.7 meV per Gd above the one that is given, and has a gap in r²SCAN that is about 0.4 eV narrower."]}, "run_times": {"this_property": ["Our DFT code, r²SCAN single point with density of states (9 atoms, 7×7×7 k-mesh, 15×15×15 k-mesh for the density of states, spin-polarised): 8.0 min on 16 vCPUs (Intel Xeon)."]}}